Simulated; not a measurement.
{"formula": "Ti4Ni15Zn", "space_group": "P4/mmm", "property": "orbital make-up of the electronic states", "method": {"name": "r²SCAN, with Löwdin's projections of the states", "program": "our DFT code", "known_error": "In our tests on 61 crystals, our DFT code and VASP agreed within 0.05 eV on a centre and 1 point on a share nine times in ten, but another choice of orbitals often changes a share by 10 to 60% of itself, and typically moves a centre by 0.1 eV, or by 0.3 for an early metal's d and 0.7 for a metal's p."}, "notes": ["Our DFT code projects the states on free atoms' orbitals, made orthogonal by Löwdin's method, and our own script averages over energy, so counts and shares are approximate.", "A shell's centre is the mean energy of the middle 80% of its filled states, over all its element's atoms, and its marks are the means around their 10% and 90% points. Its count includes its share of the bonds, so a formally empty shell has one too.", "In our tests against measurement (in arXiv:1505.05245 and arXiv:2007.11150), r²SCAN put the d states of Zn and Cd 1.6 to 3.2 eV too high.", "Energies are from the Fermi level, and states are counted down to −12 eV, or −17 for Ti 3d and Zn 3d. A shell may have gaps between its marks, so its centre is a mean and needn't be a level. Weight in a distant band can pull a mark far out, and the centre too.", "Densities of states are of both spins, and are converged to about 5%, except beside narrow peaks and in dips. Those at the Fermi level are averaged over about 0.1 eV, so beside a steep edge they take in its tail.", "The rest of the states lies in shells that aren't named, such as most elements' outer s, or in no orbital, as between the atoms. Most metals' empty p shells aren't projected on, so their neighbours' counts and shares take in part of that weight.", "The remaining notes are on the crystal's structure and ground state.", "r²SCAN can give a metal moments that are too large, or that the real one lacks, and can choose the wrong order."], "caution": "The crystal's structure or ground state is in some doubt; see the notes after the results.", "structure": {"cell": {"a": 3.567, "c": 17.76}, "sites": [["Ti", "2g", 0, 0, 0.1958], ["Ti", "2g", 0, 0, 0.3989], ["Ni", "1c", 0.5, 0.5, 0], ["Ni", "2e", 0, 0.5, 0.5], ["Ni", "2h", 0.5, 0.5, 0.1993], ["Ni", "2h", 0.5, 0.5, 0.3999], ["Ni", "4i", 0, 0.5, 0.0984], ["Ni", "4i", 0, 0.5, 0.2994], ["Zn", "1a", 0, 0, 0]], "relaxed_in": "r²SCAN", "starting_structure": "a calculated one from the Alexandria database"}, "values": {"filled_shells": {"Ti 3d": {"electrons_per_atom": 3.0, "centre_eV": -2.84, "lower_mark_eV": -4.7, "upper_mark_eV": -1.0}, "Ni 3d": {"electrons_per_atom": 8.9, "centre_eV": -2.13, "lower_mark_eV": -3.8, "upper_mark_eV": -0.7}, "Zn 3d": {"electrons_per_atom": 10.0, "centre_eV": -7.22, "lower_mark_eV": -7.4, "upper_mark_eV": -6.4}}, "states_at_the_fermi_level_per_eV_per_atom": 0.25, "mean_states_per_eV_per_atom_in_ranges_from_the_fermi_level": {"−1.5 to 0 eV": 1.59, "−0.3 to 0 eV": 0.53, "0 to 0.3 eV": 0.25, "0 to 1.5 eV": 0.91}, "shares_at_the_fermi_level_percent": {"Ni 3d": 76, "Ti 3d": 10, "the rest": 14}, "states_at_the_fermi_level_per_eV_per_atom_of_its_element": {"Ti 3d": 0.12, "Ni 3d": 0.26, "Zn 3d": 0.01}}, "ground_state": {"method": "r²SCAN", "program": "our DFT code", "energy_above_hull_meV_per_atom": 1, "magnetic_order": "ferromagnetic", "kind_of_order_is_decided_in_this_method": false}, "notes_on_the_results": {"notes": ["Within 1.5 eV of the Fermi level the density of states, per eV and atom and averaged over about 0.1 eV, is highest (2.67) at −1.45 eV. Within 1.5 eV of the Fermi level it is lowest (0.095) at +0.45 eV.", "The remaining notes are on the crystal's structure and ground state.", "The magnetic order is undecided, since the lowest states are too close to rank with confidence."]}, "run_times": {"this_property": ["Our DFT code, r²SCAN single point with density of states (20 atoms, 300 k-points, 1,296-point k-mesh for the density of states, spin-polarised): 3.1 min on 16 vCPUs (Intel Xeon)."]}}